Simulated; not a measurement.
{"formula": "Y2Mn2B2C", "space_group": "C2/m", "property": "plasma frequency and Fermi velocity", "method": {"name": "r²SCAN", "program": "The DFT code and BoltzTraP2 26.3.1", "known_error": "In our tests on 28 metals, its plasma frequencies missed the measured ones by 13% in the median and were mostly too high, most of all in the magnets Fe and FeSn, at 1.7 and 2.6 times the measured."}, "notes": ["BoltzTraP2 interpolated the bands from 637 irreducible k-points. The sums over the Fermi surface are at 300 K, without spin–orbit coupling. The plasma frequency is Drude's, unscreened. All electrons are taken to have one mean free path λ, which isn't calculated. Correlations that make electrons heavier are left out.", "These are the figures of the magnetic order that is given, and can change much with that order.", "The remaining notes are on the crystal's structure and ground state.", "r²SCAN can give a metal moments that are too large, or that the real one lacks, and can choose the wrong order."], "structure": {"cell": {"a": 10.304, "b": 3.555, "c": 6.445, "beta": 124.87}, "sites": [["Y", "4i", 0.4372, 0, 0.684], ["Mn", "4i", 0.2056, 0, 0.0897], ["B", "4i", 0.1857, 0, 0.7437], ["C", "2a", 0, 0, 0]], "relaxed_in": "r²SCAN", "starting_structure": "a calculated one from the Alexandria database"}, "values": {"plasma_frequency_eV": 2.82, "rms_fermi_velocity_1e5_m_per_s": 3.07, "resistivity_times_mean_free_path_1e-16_ohm_m2": 21.2, "lowest_plasma_frequency_eV": 2.1, "highest_plasma_frequency_eV": 3.19, "resistivity_times_mean_free_path_along_best_axis_1e-16_ohm_m2": 16.4, "resistivity_times_mean_free_path_along_worst_axis_1e-16_ohm_m2": 33.0, "spin_polarisation_of_current_percent": 44}, "ground_state": {"method": "r²SCAN", "program": "dft", "energy_above_hull_meV_per_atom": 67, "magnetic_order": "ferromagnetic"}, "notes_on_the_results": {"notes": ["The plasma frequency is 3.19 eV along b, 3.04 at 5° from the normal to the bc plane and 2.10 at 5° from c, with a root mean square of 2.82.", "The resistivity times λ is 16.4 × 10⁻¹⁶ Ω m² along b, 20.0 at 5° from the normal to the bc plane and 33.0 at 5° from c, with a harmonic mean of 21.2.", "The mean plasma frequency is 2.40 eV for the majority spin and 1.49 eV for the minority spin, which add in squares. In these sums the two spins have 0.22 and 0.23 states per eV and atom, with root-mean-square velocities of 3.71 and 2.28 × 10⁵ m/s. With one relaxation time, the current's spin polarisation is 44%, in favour of the majority spin."]}, "run_times": {"this_property": ["r²SCAN single point with band energies, 3 runs (7 atoms, 980 k-points, spin-polarised): from 15 s (bands at 205 k-points) to 20 s (bands at 637 k-points) on 16 vCPUs (AMD EPYC), summing to 53 s.", "BoltzTraP2, band interpolation and Boltzmann transport, 2 runs (7 atoms, 7 bands): 6 s (205 irreducible k-points) and 7 s (637 irreducible k-points) on 4 vCPUs (AMD EPYC).", "Together these used 15 vCPU-minutes."]}}